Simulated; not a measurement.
{"formula": "RbEuSb", "space_group": "P4/nmm", "property": "band gap", "method": {"name": "HSE06, without phonons or spin–orbit coupling", "program": "our DFT code", "known_error": "In our tests on three rock-salt chalcogenides of divalent europium, HSE06's gap was 1 to 1.5 eV narrower than the measured one, and we have no test on its other compounds."}, "notes": ["With divalent europium this gap depends on the code: VASP's is usually about 0.3 eV narrower than our DFT code's.", "HSE06 with spin–orbit coupling isn't set up here for magnets.", "Spin–orbit coupling, which is left out, may change this gap.", "The remaining notes are on the crystal's structure and ground state.", "r²SCAN can make the volume of a compound of divalent Eu 5% too small.", "r²SCAN puts europium's filled 4f states too high, so the real gap may be much wider than r²SCAN's.", "The ground state's two gaps alone don't show whether spin–orbit coupling has inverted the bands.", "r²SCAN+rVV10 can choose the wrong magnetic order, or give one to a crystal that really has none."], "caution": "The crystal's structure or ground state is in some doubt; see the notes after the results.", "values": {"band_gap_eV": 1.6, "gap_type": "direct", "valence_top_at": "M", "conduction_bottom_at": "M", "least_direct_gap_eV": 1.6, "band_gap_with_spin_orbit_eV": null}, "structure": {"origin_choice": 2, "cell": {"a": 5.469, "c": 8.594}, "sites": [["Rb", "2c", 0.25, 0.25, 0.3689], ["Eu", "2a", 0.75, 0.25, 0], ["Sb", "2c", 0.25, 0.25, 0.7952]], "relaxed_in": "r²SCAN+rVV10", "starting_structure": "a calculated one from the Alexandria database"}, "ground_state": {"method": "r²SCAN+rVV10", "program": "our DFT code", "energy_above_hull_meV_per_atom": 20, "band_gap_eV": 0.27, "band_gap_with_spin_orbit_eV": 0.07, "magnetic_order": "ferromagnetic", "kind_of_order_is_decided_in_this_method": false}, "notes_on_the_results": {"notes": ["Both edges belong to the majority spin.", "The remaining notes are on the crystal's structure and ground state.", "The magnetic order is undecided, since the lowest states are too close to rank with confidence.", "The gap depends on the order: in r²SCAN+rVV10 and on the same k-points, another state, with opposed spins and no net moment, has a gap that is 0.11 eV wider."]}, "run_times": {"this_property": ["Our DFT code, HSE06 single point with band energies (6 atoms, 32 k-points, bands at 2 k-points, spin-polarised): 34 s on 16 vCPUs (Intel Xeon)."]}}